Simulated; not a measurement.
{"formula": "Mg3ZrTi2N6", "space_group": "C2/m", "property": "large polarons", "method": {"name": "r²SCAN, by Fröhlich's model and Feynman's solution of it, from the band masses, the Born charges and the vibrations at Γ", "program": "dft", "known_error": "In our tests on six simple semiconductors and halides, the electrons' coupling lay within 20% of the value that follows from measurements in five (listed by Devreese, arXiv:cond-mat/0004497) and was half of it in CuCl (whose measured phonon we took from memory), and holes, edges of d or f bands and compounds of Pb, Bi or Po weren't tested."}, "notes": ["Masses are in electron masses, at the polar phonons' energy from each band edge, and α is the Fröhlich coupling. The model leaves out short-range forces, which can trap a carrier whatever its α.", "Here k is in the reciprocal vectors of the cell that is given."], "caution": "Some of these results are doubtful; see the notes after them.", "values": {"electron_frohlich_coupling": null, "electron_polaron_binding_meV": null, "electron_polaron_mass_m_e": null, "hole_frohlich_coupling": null, "hole_polaron_binding_meV": null, "hole_polaron_mass_m_e": null, "mean_longitudinal_polar_phonon_meV": null}, "structure": {"cell": {"a": 5.337, "b": 9.25, "c": 5.338, "beta": 109.42}, "sites": [["Mg", "2a", 0, 0, 0], ["Mg", "4g", 0, 0.3308, 0], ["Zr", "2d", 0, 0.5, 0.5], ["Ti", "4h", 0, 0.1667, 0.5], ["N", "4i", 0.2332, 0, 0.7341], ["N", "8j", 0.2505, 0.1723, 0.2684]], "relaxed_in": "r²SCAN", "starting_structure": "a calculated one from the Alexandria database"}, "ground_state": {"method": "r²SCAN", "program": "dft", "energy_above_hull_meV_per_atom": 27, "magnetic_order": "none"}, "notes_on_the_results": {"notes": ["A vibration at Γ is imaginary, at 46i cm⁻¹, so the crystal would distort. That vibration's kinetic energy is 40% N, 34% Ti, 15% Mg and 11% Zr.", "ε∞ is 9.24. What follows is for the undistorted crystal, and leaves out any vibration that stays imaginary with the long wave's own field. By the others, 1/ε∞ − 1/ε₀, as a mean over directions, is 0.111. The longitudinal polar modes that screen most lie between 25 and 86 meV. One mean stands for them only roughly. Of all this, only ε∞ counts as a value.", "Electrons, at the zone-boundary point k = (0, 1, 0): the conductivity mass is 0.46, and α uses ⟨√m⟩² = 0.51. Summed over the polar modes, α is 1.22, and with a mean phonon of 64 meV the length √(ħ/2mω) is 10.8 Å. The polaron is bound by 79.4 meV, and its mass is 0.59. With the band's anisotropy, the coupling is taken to add to the polaron's mass as α = 1.40 would in a round band. By direction and band, the masses run from about 0.31 to 1.7 or more, so one mass stands for them only roughly. None of these numbers for the electrons counts as a value, since the crystal would distort, and since in r²SCAN another valley, or a flat stretch of the band, lies within 0.05 eV of their edge, and the model leaves that out.", "Holes, at Γ: the conductivity mass is 0.55, and α uses ⟨√m⟩² = 0.59, over 2 bands. Summed over the polar modes, α is 1.38, and with a mean phonon of 62 meV the length √(ħ/2mω) is 10.2 Å. The polaron is bound by 86.7 meV, and its mass is 0.73. By direction and band, the masses run from about 0.24 to 2.0 or more, so one mass stands for them only roughly. None of these numbers for the holes counts as a value, since the crystal would distort.", "With so narrow a calculated gap, ε∞ and a light band's mass can be far off, and the polarons' values with them.", "The remaining notes are on the crystal's structure and ground state.", "At its size, the gap in r²SCAN is typically 20 to 40% too narrow, by our tests, and can be under half the real one."]}, "run_times": {"this_property": ["r²SCAN DFPT Γ-point phonons, permittivity and Born charges with their ground state (12 atoms, 5×5×5 k-mesh, 6×6×6 k-mesh for the field's response in a reduced basis): 8.6 min on 16 vCPUs (AMD EPYC).", "r²SCAN single point with band energies, 2 runs (12 atoms, 192 k-points, bands at 105 k-points): 8 to 10 s each on 16 vCPUs (AMD EPYC).", "r²SCAN single point with band energies, 2 runs (12 atoms, 192 k-points, bands at 8 k-points): 13 to 18 s each on 4 vCPUs (Intel Xeon).", "Together these used 2.4 vCPU-hours."]}}